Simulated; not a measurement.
{"formula": "SrCaLaBiO6", "space_group": "Pc", "property": "electric field gradients and quadrupole couplings", "method": {"name": "r²SCAN", "program": "dft", "known_error": "In our tests on 74 crystals, 83 quadrupole couplings of various elements lay typically 10% from the measured ones, and within 25% four times in five, though small ones can be far off."}, "notes": ["The gradients are for atoms at rest. Vzz is the tensor's principal value of largest size. A coupling is the size of eQVzz/h, for the isotope's tabulated quadrupole moment Q (Stone, IAEA, INDC(NDS)-0833, 2021, and for Bi arXiv:2503.19488). A site's number counts its element's sites in the structure's order. The gradients are calculated with harder PAW data than usual, which can change the gradients at elements other than Bi by about a tenth.", "Spin–orbit coupling is left out, which can move the gradients at and beside Bi. In our tests it moved some heavy elements' by next to nothing, and Bi's in Bi₂Se₃ by over half.", "The remaining notes are on the crystal's structure and ground state.", "The gap in r²SCAN is typically 20 to 30% too narrow, by our tests."], "caution": "Some of these results are doubtful; see the notes after them.", "values": {"sites": {"Sr": {"Vzz_1e21_V_per_m2": -5.97, "asymmetry": 0.22, "isotope": "87Sr", "quadrupole_coupling_size_MHz": 44.0, "highest_NQR_line_MHz": 7.31}, "Ca": {"Vzz_1e21_V_per_m2": -0.79, "asymmetry": 0.77, "isotope": "43Ca", "quadrupole_coupling_size_MHz": 0.777, "highest_NQR_line_MHz": 0.156}, "La": {"Vzz_1e21_V_per_m2": -13.2, "asymmetry": 0.61, "isotope": "139La", "quadrupole_coupling_size_MHz": 65.7, "highest_NQR_line_MHz": 13.5}, "Bi": {"Vzz_1e21_V_per_m2": -5.57, "asymmetry": 0.9, "Vzz_axis": "at 21° to its shortest bond (to O)", "isotope": "209Bi", "quadrupole_coupling_size_MHz": 56.8, "highest_NQR_line_MHz": 8.81}, "O1": {"Vzz_1e21_V_per_m2": 8.27, "asymmetry": 0.05, "isotope": "17O", "quadrupole_coupling_size_MHz": 5.12, "highest_NQR_line_MHz": 1.54}, "O2": {"Vzz_1e21_V_per_m2": 8.6, "asymmetry": 0.12, "isotope": "17O", "quadrupole_coupling_size_MHz": 5.32, "highest_NQR_line_MHz": 1.59}, "O3": {"Vzz_1e21_V_per_m2": 8.41, "asymmetry": 0.18, "isotope": "17O", "quadrupole_coupling_size_MHz": 5.2, "highest_NQR_line_MHz": 1.55}, "O4": {"Vzz_1e21_V_per_m2": 8.01, "asymmetry": 0.41, "isotope": "17O", "quadrupole_coupling_size_MHz": 4.96, "highest_NQR_line_MHz": 1.44}, "O5": {"Vzz_1e21_V_per_m2": 8.75, "asymmetry": 0.22, "isotope": "17O", "quadrupole_coupling_size_MHz": 5.41, "highest_NQR_line_MHz": 1.61}, "O6": {"Vzz_1e21_V_per_m2": 8.44, "asymmetry": 0.39, "isotope": "17O", "quadrupole_coupling_size_MHz": 5.23, "highest_NQR_line_MHz": 1.52}}}, "structure": {"cell": {"a": 5.848, "b": 6.068, "c": 10.244, "beta": 124.91}, "sites": [["Sr", "2a", 0, 0.2026, 0], ["Ca", "2a", 0.2636, 0.2455, 0.7499], ["La", "2a", 0.5267, 0.3075, 0.497], ["Bi", "2a", 0.7635, 0.2472, 0.2504], ["O", "2a", 0.1213, 0.2057, 0.4868], ["O", "2a", 0.4259, 0.301, 0.013], ["O", "2a", 0.5271, 0.0657, 0.3085], ["O", "2a", 0.632, 0.474, 0.8147], ["O", "2a", 0.8737, 0.0463, 0.6877], ["O", "2a", 0.9993, 0.4439, 0.201]], "relaxed_in": "r²SCAN", "starting_structure": "a calculated one from the Materials Project"}, "ground_state": {"method": "r²SCAN", "program": "dft", "energy_above_hull_meV_per_atom": 0, "magnetic_order": "none"}, "notes_on_the_results": {"notes": ["By Löwdin's projections, Bi's p orbital along the axis of Vzz holds 0.57 electrons, and the two across it 0.57 each on average. These counts move charge from anions to cations, so they compare only between sites with like neighbours, and to about 0.03 electron. In our tests an imbalance of under 0.2 electron followed the gradient poorly.", "Where the asymmetry is near 1, Vzz's sign and axis say little."]}, "run_times": {"this_property": ["r²SCAN single point with electric field gradients (20 atoms, 140 k-points, 800 eV cutoff): 31 s on 16 vCPUs (AMD EPYC).", "r²SCAN single point (20 atoms, 140 k-points): 20 s on 16 vCPUs (AMD EPYC).", "Together these used 14 vCPU-minutes."]}}